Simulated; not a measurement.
{"formula": "CaAlSiO4F", "space_group": "C2/c", "property": "surface energy and band edges", "of": {"face": "(1 1 -1)", "terminations": ["Ca, with O at 0.62 Å beneath it as cut", "F, with Al at 0.85 Å beneath it as cut"]}, "method": {"name": "r²SCAN on a slab", "program": "dft"}, "notes": ["The cut isn't flat, but goes round some atoms.", "The cut breaks 10.9 Ca–O (2.38 to 2.56 Å), 5.4 Al–O (1.87 to 1.91 Å), 2.7 Al–F (1.82 Å) and 2.7 Ca–F (2.28 Å) bonds per nm², besides 5.4 Ca–O (3.23 Å) contacts, for the two new faces together.", "The slab's two sides differ, so its energy and stress are their means, and any pair of numbers is in the order of the terminations.", "The slab is bare and stoichiometric. A learned potential (PET-OMat) chose its cut.", "The remaining notes are on the crystal's structure and ground state.", "The gap in r²SCAN is typically 20 to 30% too narrow, by our tests."], "caution": "Some of these results are doubtful; see the notes after them.", "values": {"mean_surface_energy_J_per_m2": null, "ionisation_energy_eV": null, "electron_affinity_eV": null}, "structure": {"cell": {"a": 6.445, "b": 8.503, "c": 6.923, "beta": 114.81}, "sites": [["Ca", "4e", 0, 0.3356, 0.25], ["Al", "4a", 0, 0, 0], ["Si", "4e", 0, 0.6855, 0.25], ["O", "8f", 0.0981, 0.2054, 0.6113], ["O", "8f", 0.196, 0.4345, 0.9075], ["F", "4e", 0, 0.0676, 0.25]], "relaxed_in": "r²SCAN", "starting_structure": "a measured one from the Crystallography Open Database", "slab": {"atoms": 80, "thickness_A": 23.4, "surface_cell": {"a": 5.33, "b": 7.21, "gamma": 72.8}}}, "ground_state": {"method": "r²SCAN", "program": "dft", "energy_above_hull_meV_per_atom": 0, "magnetic_order": "none"}, "notes_on_the_results": {"notes": ["As cut, the slab has an electric field inside, from a polar cut or from charge that passes between its sides, and it wasn't relaxed. Another termination of this face needn't have one. Such a field tilts a slab's levels, and makes its energy depend on its thickness. So its figures are unreliable, and none is given as a value."], "on_the_method": {"known_error": "None applies, since it gives no value."}}, "run_times": {"this_property": ["The learned potential PET-OMat, first guess at the structure, which DFT may not use (16 atoms): 13 s on 4 vCPUs (AMD EPYC).", "The learned potential PET-OMat, screening and relaxations of candidate slabs, 4 runs (at most 128 atoms): from 4.8 min (1 face) to 10 min (14 faces) on 16 vCPUs, summing to 25 min.", "r²SCAN relaxation in a fixed cell (64 atoms, 6 k-points, cell with vacuum, 5 steps): 27 s on 16 vCPUs (AMD EPYC).", "r²SCAN single point (64 atoms, 9 k-points, cell with vacuum): 18 s on 16 vCPUs (AMD EPYC).", "r²SCAN single point (16 atoms, 81 k-points): 9 s on 4 vCPUs (AMD EPYC).", "r²SCAN relaxation in a fixed cell, 3 runs (cell with vacuum): from 32 s (80 atoms, 9 k-points, 7 steps) to 51 s (96 atoms, 6 k-points, 6 steps) on 16 vCPUs, summing to 2.1 min.", "r²SCAN single point, 11 runs: from 14 s (48 atoms, 6 k-points, cell with vacuum) to 5.4 min (96 atoms, 66 k-points, cell with vacuum) on 16 vCPUs, summing to 16 min.", "r²SCAN single point, 4 runs: from 11 s (16 atoms, 60 k-points) to 28 s (64 atoms, 4 k-points, cell with vacuum) on 4 vCPUs (Intel Xeon), summing to 64 s.", "r²SCAN single point with band energies, 2 runs (cell with vacuum): 69 s (96 atoms, 9 k-points, bands at 16 k-points) and 2.4 min (80 atoms, 12 k-points, bands at 29 k-points) on 16 vCPUs (Intel Xeon).", "r²SCAN single point with band energies, 2 runs (16 atoms, bands at 1 k-point): 7 s (30 k-points) and 8 s (45 k-points) on 4 vCPUs (Intel Xeon).", "HSE06 single point (16 atoms, 30 k-points): 6 s on 16 vCPUs (AMD EPYC).", "HSE06 single point, 2 runs (cell with vacuum): 61 s (64 atoms, 4 k-points) and 70 s (48 atoms, 6 k-points) on 16 vCPUs (Intel Xeon).", "Together these used 13 vCPU-hours.", "These runs were for 4 cuts of its faces together."]}}